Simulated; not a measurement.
{"formula": "ZrSiO4", "space_group": "I4_1/amd", "property": "the elastic constants, and the bulk, shear and Young's moduli", "method": {"name": "small strains, starting from the crystal as relaxed in r²SCAN+rVV10", "program": "our DFT code", "run_in": "r²SCAN+rVV10", "as_run": ["Our DFT code strained the relaxed crystal, in r²SCAN+rVV10."], "in_general": "The cell is strained slightly along each independent direction, its atoms are relaxed, and the elastic constants are read from the stresses, in the ground state's own method and magnetic order. The moduli are Hill's means for a dense polycrystal at 0 K. They say how a perfect crystal gives at first, and nothing of when it yields or breaks. Our DFT code, VASP or ABINIT gives the forces and stresses, and our own scripts fit the constants to them. Outside our DFT code they also relax the atoms, and they correct VASP's stress for its cutoff."}, "notes": ["Our DFT code strained the relaxed crystal, in r²SCAN+rVV10."], "structure": {"origin_choice": 2, "cell": {"a": 6.607, "c": 5.984}, "sites": [["Zr", "4a", 0, 0.75, 0.125], ["Si", "4b", 0, 0.25, 0.375], ["O", "16h", 0, 0.0656, 0.196]], "relaxed_in": "r²SCAN+rVV10", "starting_structure": "a measured one from the Crystallography Open Database"}, "values": {"bulk_modulus_in_GPa": 232, "shear_modulus_in_GPa": 108, "Young's_modulus_in_GPa": 279}, "notes_on_the_results": {"notes": ["Elastic constants in GPa (atoms relaxed under strains of about 1%, x along a and y in the plane of a and b): C₁₁ = 430, C₁₂ = 69.4, C₁₃ = 156, C₃₃ = 484, C₄₄ = 111, C₆₆ = 48.3.", "A polycrystal, by Hill's mean: bulk modulus 232 GPa, shear modulus 108 GPa, Young's modulus 279 GPa, Poisson's ratio 0.30."]}, "run_times": {"this_calculation": ["Our DFT code, r²SCAN+rVV10 relaxation in a fixed cell for the elastic constants, 4 runs (12 atoms, 144 k-points): from 25 s (6 steps) to 68 s (7 steps) on 16 vCPUs (Intel Xeon), summing to 2.5 min."]}}